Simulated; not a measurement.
{"formula": "YVF6", "space_group": "Fm-3m", "property": "orbital make-up of the electronic states", "method": {"name": "r²SCAN+U (U = 1 eV on V), with Löwdin's projections of the states", "program": "our DFT code", "known_error": "In our tests on eleven compounds of Cr to Ni, VASP's U, which acts on other orbitals than our DFT code's, gave the d states 1 to 9 points more of the valence edge, in one made the lowest empty state another band's, and moved the d states' centre up by up to 0.4 eV and the anion's p down by up to 0.6 in the five where those were compared, while another choice of orbitals often changes a share by 10 to 60% of itself."}, "notes": ["Our DFT code projects the states on free atoms' orbitals, made orthogonal by Löwdin's method, and our own script averages over energy, so counts and shares are approximate.", "A shell's centre is the mean energy of the middle 80% of its filled states, over all its element's atoms, and its marks are the means around their 10% and 90% points. Its count includes its share of the bonds, so a formally empty shell has one too.", "What a shell has below the lowest energy that is counted, as in the 2s bands of N, O and F, is left out, so its count can be short.", "Energies are from the valence-band top, and states are counted down to −12 eV. A shell may have gaps between its marks, so its centre is a mean and needn't be a level. Weight in a distant band can pull a mark far out, and the centre too.", "The U lowers the filled states of the shell that it acts on and raises the empty ones, so these figures depend on its size.", "The shares of the highest filled and the lowest empty state are means over any states that are degenerate with them. Those within 0.3 eV can differ, since a flatter band nearby can outweigh that state.", "The rest of the states lies in shells that aren't named, such as most elements' outer s, or in no orbital, as between the atoms. Most metals' empty p shells aren't projected on, so their neighbours' counts and shares take in part of that weight.", "The d shell of Y is wide enough to take in part of the neighbours' states, so its weight in the filled states can be too high.", "The remaining notes are on the crystal's structure and ground state.", "In our tests on five chlorides and bromides, the gap in r²SCAN with a U was up to 1.5 eV too narrow. We have tested no fluoride, whose gap may be several eV too narrow.", "r²SCAN+U can choose the wrong magnetic order, or give one to a crystal that really has none."], "caution": "The crystal's structure or ground state is in some doubt; see the notes after the results.", "structure": {"cell": {"a": 8.222}, "sites": [["Y", "4a", 0, 0, 0], ["V", "4b", 0.5, 0.5, 0.5], ["F", "24e", 0.2641, 0, 0]], "relaxed_in": "r²SCAN+U (U = 1 eV on V)", "starting_structure": "a calculated one from the Open Quantum Materials Database"}, "values": {"filled_shells": {"Y 4d": {"electrons_per_atom": 0.9, "centre_eV": -5.27, "lower_mark_eV": -6.4, "upper_mark_eV": -4.0}, "V 3d": {"electrons_per_atom": 2.9, "centre_eV": -2.35, "lower_mark_eV": -6.1, "upper_mark_eV": 0.0}, "F 2p": {"electrons_per_atom": 5.6, "centre_eV": -4.69, "lower_mark_eV": -6.1, "upper_mark_eV": -3.7}}, "shares_within_0.3_eV_of_the_valence_band_top_percent": {"V 3d": 80, "F 2p": 17, "Y 4d": 1, "the rest": 1}, "shares_within_0.3_eV_of_the_conduction_band_bottom_percent": {"V 3d": 88, "F 2p": 9, "Y 4d": 2, "the rest": 1}, "shares_of_the_highest_filled_state_percent": {"V 3d": 79, "F 2p": 20, "the rest": 1}, "shares_of_the_lowest_empty_state_percent": {"V 3d": 88, "Y 4d": 6, "F 2p": 5}, "other_spins_edge_below_the_valence_band_top_eV": 3.41, "other_spins_edge_above_the_conduction_band_bottom_eV": 1.21, "top_and_bottom_have_opposite_spins": false}, "ground_state": {"method": "r²SCAN+U", "program": "our DFT code", "energy_above_hull_meV_per_atom": 53, "magnetic_order": "ferromagnetic", "kind_of_order_is_decided_in_this_method": false}, "notes_on_the_results": {"notes": ["The remaining notes are on the crystal's structure and ground state.", "The magnetic order is undecided, since the lowest states are too close to rank with confidence.", "The gap depends on the order: in r²SCAN+U and on the same k-points, another state, with opposed spins and no net moment, has a gap that is 0.12 eV wider.", "The electrons with a U may settle in several states, and this is the lowest that a search found in this cell."]}, "run_times": {"this_property": ["Our DFT code, r²SCAN+U single point with density of states (8 atoms, 6×6×6 k-mesh, 12×12×12 k-mesh for the density of states, spin-polarised): 19 s on 16 vCPUs (AMD EPYC)."]}}